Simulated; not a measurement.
{"formula": "Ni25Ge9", "space_group": "P-3", "property": "electric field gradients and quadrupole couplings", "method": {"name": "r²SCAN", "program": "our DFT code", "known_error": "In our tests on 74 crystals, 83 quadrupole couplings of various elements lay typically 10% from the measured ones, and within 25% four times in five, though small ones can be far off."}, "notes": ["The gradients are for atoms at rest. Vzz is the tensor's principal value of largest size. A coupling is the size of eQVzz/h, for the isotope's tabulated quadrupole moment Q (Stone, IAEA, INDC(NDS)-0833, 2021). A site's number counts its element's sites in the structure's order."], "caution": "Some of these results are doubtful; see the notes after them.", "values": {"sites": {"Ni1": {"Vzz_1e21_V_per_m2": -1.3, "asymmetry": 0.0, "isotope": "61Ni", "quadrupole_coupling_size_MHz": 5.1, "highest_NQR_line_MHz": 2.55}, "Ni2": {"Vzz_1e21_V_per_m2": -0.61, "asymmetry": 0.0, "isotope": "61Ni", "quadrupole_coupling_size_MHz": 2.38, "highest_NQR_line_MHz": 1.19}, "Ni3": {"Vzz_1e21_V_per_m2": -0.56, "asymmetry": 0.0, "isotope": "61Ni", "quadrupole_coupling_size_MHz": 2.2, "highest_NQR_line_MHz": 1.1}, "Ni4": {"Vzz_1e21_V_per_m2": 0.95, "asymmetry": 0.0, "isotope": "61Ni", "quadrupole_coupling_size_MHz": 3.73, "highest_NQR_line_MHz": 1.86}, "Ni5": {"Vzz_1e21_V_per_m2": -0.61, "asymmetry": 0.47, "isotope": "61Ni", "quadrupole_coupling_size_MHz": 2.38, "highest_NQR_line_MHz": 1.23}, "Ni6": {"Vzz_1e21_V_per_m2": -0.37, "asymmetry": 0.47, "isotope": "61Ni", "quadrupole_coupling_size_MHz": 1.44, "highest_NQR_line_MHz": 0.747}, "Ni7": {"Vzz_1e21_V_per_m2": 1.64, "asymmetry": 0.42, "isotope": "61Ni", "quadrupole_coupling_size_MHz": 6.41, "highest_NQR_line_MHz": 3.3}, "Ge1": {"Vzz_1e21_V_per_m2": 3.99, "asymmetry": 0.0, "Vzz_axis": "along c (towards a neighbouring Ni)", "isotope": "73Ge", "quadrupole_coupling_size_MHz": 18.9, "highest_NQR_line_MHz": 3.15}, "Ge2": {"Vzz_1e21_V_per_m2": 5.03, "asymmetry": 0.0, "Vzz_axis": "along c (towards a neighbouring Ni)", "isotope": "73Ge", "quadrupole_coupling_size_MHz": 23.8, "highest_NQR_line_MHz": 3.97}, "Ge3": {"Vzz_1e21_V_per_m2": 3.3, "asymmetry": 0.46, "Vzz_axis": "at 84° to its shortest bond (to Ni)", "isotope": "73Ge", "quadrupole_coupling_size_MHz": 15.6, "highest_NQR_line_MHz": 2.56}}}, "structure": {"cell": {"a": 6.774, "c": 9.693}, "sites": [["Ni", "1a", 0, 0, 0], ["Ni", "2c", 0, 0, 0.253], ["Ni", "2d", "1/3", "2/3", 0.0987], ["Ni", "2d", "1/3", "2/3", 0.7356], ["Ni", "6g", 0.041, 0.3438, 0.5751], ["Ni", "6g", 0.0558, 0.6859, 0.9324], ["Ni", "6g", 0.0587, 0.3865, 0.3142], ["Ge", "1b", 0, 0, 0.5], ["Ge", "2d", "1/3", "2/3", 0.4714], ["Ge", "6g", 0.0085, 0.6691, 0.1777]], "relaxed_in": "r²SCAN", "starting_structure": "a guess, made by putting other elements into another crystal's structure, and relaxing or resizing it with learned potentials"}, "ground_state": {"method": "r²SCAN", "program": "our DFT code", "energy_above_hull_meV_per_atom": 39, "magnetic_order": "none"}, "notes_on_the_results": {"notes": ["By Löwdin's projections, Ge1's p orbital along the axis of Vzz holds 1.09 electrons, and the two across it 1.12 each on average; Ge2's p orbital along the axis of Vzz holds 1.03 electrons, and the two across it 1.11 each on average; Ge3's p orbital along the axis of Vzz holds 1.10 electrons, and the two across it 1.10 each on average. These counts move charge from anions to cations, so they compare only between sites with like neighbours, and to about 0.03 electron. In our tests an imbalance of under 0.2 electron followed the gradient poorly.", "The gradient at Ni1, Ni2, Ni3, Ni4, Ni5, Ni6 and Ni7 is less sure than the known error says. In our repeats of gradients over 0.3 × 10²¹ V/m² that passed our other checks, our DFT code's and VASP's sizes differed by over a quarter at 17 of 48 sites of Ni and 12 of 44 of Ir, against 4% of all others.", "At Ni1, Ni2, Ni3, Ni4, Ni5, Ni6 and Ni7, a coarser mesh of k-points may change the gradient by up to a quarter, or by 0.04 × 10²¹ V/m² where it is small."]}, "run_times": {"this_property": ["Our DFT code, r²SCAN single point with electric field gradients, 2 runs (34 atoms): 46 s (144 k-points) and 2.2 min (288 k-points) on 16 vCPUs (Intel Xeon).", "Our DFT code, r²SCAN single point (34 atoms, 288 k-points): 3.5 min on 16 vCPUs (Intel Xeon).", "Together these used 1.7 vCPU-hours."]}}